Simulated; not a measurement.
{"formula": "CoP3", "space_group": "Im-3", "property": "the elastic constants, and the bulk, shear and Young's moduli", "method": {"name": "small strains, starting from the crystal as relaxed in RPBE", "program": "our DFT code", "run_in": "RPBE", "as_run": ["Our DFT code strained the relaxed crystal, in RPBE."], "in_general": "The cell is strained slightly along each independent direction, its atoms are relaxed, and the elastic constants are read from the stresses, in the ground state's own method and magnetic order. The moduli are Hill's means for a dense polycrystal at 0 K. They say how a perfect crystal gives at first, and nothing of when it yields or breaks. Our DFT code, VASP or ABINIT gives the forces and stresses, and our own scripts fit the constants to them. Outside our DFT code they also relax the atoms, and they correct VASP's stress for its cutoff."}, "notes": ["Our DFT code strained the relaxed crystal, in RPBE."], "structure": {"cell": {"a": 7.77}, "sites": [["Co", "8c", 0.25, 0.25, 0.25], ["P", "24g", 0, 0.1459, 0.3484]], "relaxed_in": "RPBE", "starting_structure": "a measured one from the Crystallography Open Database"}, "values": {"bulk_modulus_in_GPa": 141, "shear_modulus_in_GPa": 113, "Young's_modulus_in_GPa": 267}, "notes_on_the_results": {"notes": ["Elastic constants in GPa (atoms relaxed under strains of about 2%): C₁₁ = 300, C₁₂ = 61.0, C₄₄ = 109.", "A polycrystal, by Hill's mean: bulk modulus 141 GPa, shear modulus 113 GPa, Young's modulus 267 GPa, Poisson's ratio 0.18."]}, "run_times": {"this_calculation": ["Our DFT code, RPBE relaxation in a fixed cell for the elastic constants, 2 runs (16 atoms, 10×10×10 k-mesh, 5 steps): 63 s to 1.9 min each on 16 vCPUs."]}}